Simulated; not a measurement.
{"formula": "TaIr3", "space_group": "P6_3/mmc", "property": "plasma frequency and Fermi velocity", "method": {"name": "r²SCAN", "program": "The DFT code and BoltzTraP2 26.3.1", "known_error": "In our tests on 28 metals, its plasma frequencies missed the measured ones by 13% in the median and were mostly too high, most of all in the magnets Fe and FeSn, at 1.7 and 2.6 times the measured."}, "notes": ["BoltzTraP2 interpolated the bands from 152 irreducible k-points. The sums over the Fermi surface are at 300 K, without spin–orbit coupling. The plasma frequency is Drude's, unscreened. All electrons are taken to have one mean free path λ, which isn't calculated. Correlations that make electrons heavier are left out."], "values": {"plasma_frequency_eV": 5.01, "rms_fermi_velocity_1e5_m_per_s": 6.65, "resistivity_times_mean_free_path_1e-16_ohm_m2": 13.4, "lowest_plasma_frequency_eV": 4.6, "highest_plasma_frequency_eV": 5.76, "resistivity_times_mean_free_path_along_best_axis_1e-16_ohm_m2": 10.2, "resistivity_times_mean_free_path_along_worst_axis_1e-16_ohm_m2": 15.9}, "structure": {"cell": {"a": 5.54, "c": 4.455}, "sites": [["Ta", "2c", "1/3", "2/3", 0.25], ["Ir", "6h", 0.8359, 0.6718, 0.25]], "relaxed_in": "r²SCAN", "starting_structure": "a calculated one from the Materials Project"}, "ground_state": {"method": "r²SCAN", "program": "dft", "energy_above_hull_meV_per_atom": 15, "magnetic_order": "none"}, "notes_on_the_results": {"notes": ["The plasma frequency is 4.60 eV in the ab plane and 5.76 along c, with a root mean square of 5.01. On their own k-mesh, these sums have 0.32 states per eV and atom at the Fermi level.", "The resistivity times λ is 15.9 × 10⁻¹⁶ Ω m² in the ab plane and 10.2 along c, with a harmonic mean of 13.4.", "The remaining notes are on the crystal's structure and ground state.", "The crystal lies 15 meV per atom above another structure of this formula, a measured one (COD 1538001) in space group Pm-3m."]}, "run_times": {"this_property": ["r²SCAN single point with band energies, 2 runs (8 atoms, 441 k-points): 11 s (bands at 72 k-points) and 14 s (bands at 152 k-points) on 4 vCPUs (AMD EPYC).", "r²SCAN single point with band energies (8 atoms, 441 k-points, bands at 320 k-points): 34 s on 16 vCPUs (AMD EPYC).", "BoltzTraP2, band interpolation and Boltzmann transport, 2 runs (8 atoms, 7 bands): 8 s (72 irreducible k-points) and 10 s (152 irreducible k-points) on 4 vCPUs (Intel Xeon).", "Together these used 12 vCPU-minutes."]}}